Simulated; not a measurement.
{"formula": "ThAs2", "space_group": "Pnma", "property": "Seebeck coefficient against doping and temperature", "of": {"carriers": "holes"}, "method": {"name": "Boltzmann equation at a constant relaxation time, on HSE06's bands with spin–orbit coupling, as our own script fitted them to its levels and r²SCAN's", "program": "The DFT code and BoltzTraP2 26.3.1", "known_error": "In our tests on five undoped semimetals at 300 K, it had the wrong sign in two, and missed the measured coefficients by 8 to 79 μV/K, while it gave another, Fe₂VAl, a false gap of about 1 eV. In later tests with the DFT code on ScAs and WSi₂, whose bands overlap by over 1 eV, it had the right signs, and missed their small coefficients by up to 7 μV/K. Our only test on a doped crystal whose bands overlap by over 0.1 eV in r²SCAN was Cu₃SbSe₄, which is really a semiconductor, and there it missed measured coefficients by up to 370 μV/K. Our checks add no k-points between the lines that a note describes, so a value can occasionally be off by several times what they show, above all where many bands cross near an edge, as in a supercell."}, "notes": ["Each mass is that of one parabolic band with as many holes and the same conductivity or Seebeck coefficient. Those are of the holes alone, and count the undoped crystal's own among them.", "The values without an axis are for grains of all orientations side by side.", "While one sign of carrier conducts, the coefficient depends on how the relaxation time changes with energy, and not on its length. The second set of values has scattering in proportion to the density of states, which in doped crystals missed measurements by more, nearly always falling short, and sometimes had the wrong sign. Among undoped semimetals it had the measured sign in CoSi, NbP, NbAs, TaAs and ScAs, but on r²SCAN's bands not in Fe₂VAl.", "Doping only moves the Fermi level in the static crystal's bands, which is crude at 10²¹ per cm³. Phonon drag and polarons are left out, and whether the crystal can be so doped or so heated isn't calculated."], "caution": "Some of these results are doubtful; see the notes after them.", "structure": {"cell": {"a": 7.36, "b": 4.033, "c": 9.816}, "sites": [["Th", "4c", 0.2032, 0.25, 0.1522], ["As", "4c", 0.0975, 0.25, 0.4577], ["As", "4c", 0.1022, 0.25, 0.8387]], "relaxed_in": "r²SCAN", "starting_structure": "a calculated one from the Open Quantum Materials Database"}, "values": {"net_doping_per_cm3": [1e+18, 1e+19, 1e+20, 1e+21], "seebeck_coefficient_microvolt_per_K": {"300 K": [23, 24, 33, 23], "600 K": [35, 38, 56, 45], "900 K": [35, 37, 58, 62]}, "seebeck_coefficient_with_scattering_by_density_of_states_microvolt_per_K": {"300 K": [8, 8, 9, 24], "600 K": [5, 5, 10, 31], "900 K": [2, 3, 10, 31]}, "seebeck_coefficient_by_axis_microvolt_per_K": {"a": {"300 K": [11, 12, 19, 17], "600 K": [7, 9, 25, 33], "900 K": [-3, -1, 16, 49]}, "b": {"300 K": [39, 40, 45, 24], "600 K": [66, 68, 81, 46], "900 K": [68, 71, 89, 66]}, "c": {"300 K": [22, 24, 40, 28], "600 K": [42, 46, 75, 54], "900 K": [54, 57, 83, 72]}}, "conductivity_over_relaxation_time_1e18_per_ohm_m_s": {"300 K": [15, 16, 19, 63], "600 K": [18, 18, 20, 61], "900 K": [22, 22, 24, 59]}, "conductivity_over_relaxation_time_by_axis_1e18_per_ohm_m_s": {"a": {"300 K": [22, 22, 24, 50], "600 K": [24, 24, 26, 49], "900 K": [28, 28, 29, 49]}, "b": {"300 K": [17, 17, 22, 91], "600 K": [20, 20, 24, 87], "900 K": [24, 25, 28, 83]}, "c": {"300 K": [7.8, 7.9, 9.5, 49], "600 K": [9.6, 9.7, 11, 47], "900 K": [13, 13, 14, 45]}}, "undoped_seebeck_coefficient_microvolt_per_K": {"300 K": 23, "600 K": 35, "900 K": 34}, "undoped_seebeck_coefficient_with_scattering_by_density_of_states_microvolt_per_K": {"300 K": 8, "600 K": 4, "900 K": 2}, "undoped_seebeck_coefficient_by_axis_microvolt_per_K": {"a": {"300 K": 11, "600 K": 7, "900 K": -3}, "b": {"300 K": 39, "600 K": 66, "900 K": 68}, "c": {"300 K": 21, "600 K": 42, "900 K": 53}}, "undoped_conductivity_over_relaxation_time_1e18_per_ohm_m_s": {"300 K": 15, "600 K": 18, "900 K": 22}, "undoped_conductivity_over_relaxation_time_by_axis_1e18_per_ohm_m_s": {"a": {"300 K": 22, "600 K": 24, "900 K": 28}, "b": {"300 K": 17, "600 K": 19, "900 K": 24}, "c": {"300 K": 7.7, "600 K": 9.6, "900 K": 13}}, "undoped_carriers_of_each_sign_per_cm3": {"300 K": 9e+19, "600 K": 1.1e+20, "900 K": 1.5e+20}, "fermi_level_below_the_valence_band_top_eV": {"300 K": [0.16, 0.16, 0.21, 0.44], "600 K": [0.15, 0.16, 0.2, 0.44], "900 K": [0.14, 0.15, 0.18, 0.43]}, "conductivity_mass_in_electron_masses": {"300 K": [0.26, 0.26, 0.29, 0.44], "600 K": [0.29, 0.3, 0.32, 0.46], "900 K": [0.34, 0.34, 0.35, 0.49]}, "seebeck_mass_in_electron_masses": {"300 K": [0.5, 0.51, 0.58, 0.78], "600 K": [0.6, 0.61, 0.67, 0.77], "900 K": [0.69, 0.69, 0.72, 0.77]}, "highest_power_factor_over_relaxation_time_1e10_W_per_m_K2_s": {"300 K": 7.6, "600 K": 18, "900 K": 27}, "doping_at_that_power_factor_per_cm3": {"300 K": 5e+20, "600 K": 5e+20, "900 K": 6e+20}, "seebeck_coefficient_at_that_power_factor_microvolt_per_K": {"300 K": 43, "600 K": 67, "900 K": 78}, "overlap_of_these_bands_eV": 0.34}, "ground_state": {"method": "r²SCAN", "program": "dft", "energy_above_hull_meV_per_atom": 0, "magnetic_order": "none"}, "notes_on_the_results": {"notes": ["The bands are r²SCAN's, corrected by a fit to HSE06's own levels at 51 k-points. Near the edges the fit misses a point that is left out of it by about 7 meV, on average.", "The bands have an overlap of 0.34 eV, against an overlap of 0.25 eV in r²SCAN with spin–orbit coupling. A narrow gap or an overlap can change much with the method, and these results with it. HSE06 was made self-consistent on a thin k-mesh, which can widen a narrow gap by about 0.05 eV. HSE06 places f bands only roughly, so these results would be unreliable if the narrow f bands of Th lay near a band edge, which this calculation doesn't tell.", "Within 0.3 eV of their top, the valence bands have maxima at a point near k = (0.33, 0, 0) (2 valleys) and at a point near k = (0, 0.26, 0) (2 valleys, 0.28 eV lower). Here k is in the reciprocal axes of the conventional cell. Valleys with a barrier of under 15 meV between them count as one. Where two bands cross, the interpolation can make the crossing look like a valley.", "The sums count the calculated bands' states within 1.2 eV of the band edges, with BoltzTraP2's limit on the Fermi function's argument (fd._FD_XMAX) set to 60. For the second set, our script finds the mean squared velocity at each energy in bins of 0.005 meV, on up to eight randomly shifted k-meshes.", "BoltzTraP2 interpolated the bands from 1,518 k-points that symmetry leaves distinct, and misses further points near the edges by about 2 meV. The crystal's lattice planes lie up to 9.8 Å apart, so each k-point near a band edge was put on a line of 12 across the zone, at right angles to those planes. As a check, the sums were repeated with lines of half as many, and with a Fourier series that is smoother from one line to the next, and on a coarser mesh of the interpolated bands, each time with other random shifts. That changes the given tables of Seebeck coefficients and conductivities by 2% or less, with a coefficient's size taken as at least 86 μV/K and at most 500.", "If the real crystal has a gap, even HSE06 may leave it too narrow or closed, since the structure was relaxed without one, which can move the bonds that set it.", "The undoped crystal's own electrons and holes change the coefficient by 10 μV/K or more up to 10²⁰ per cm³ at 300 K, up to 10²⁰ at 600 K and up to 10²⁰ at 900 K, and the second set's often at heavier doping and lower temperature too. Those values hang on the overlap, and on giving electrons and holes the same relaxation time.", "The undoped values hang on the overlap, and the coefficient above all on the assumption that electrons and holes have the same relaxation time.", "The highest power factor is sought among the dopings of 10¹⁷ to 10²¹ per cm³ that give the coefficient the carriers' own sign, and leave the Fermi level within 0.5 eV of the overlap. At 300, 600 and 900 K its coefficient is under 100 μV/K in size, so the carriers' own conduction of heat would leave a poor thermoelectric."]}, "run_times": {"this_property": ["r²SCAN+SOC single point with band energies, 13 runs (12 atoms, 168 k-points): from 27 s (bands at 9 k-points) to 72 s (bands at 83 k-points) on 16 vCPUs, summing to 11 min.", "Gaussian-process model of a hybrid's correction to the bands, 4 runs: 2 s each on 4 vCPUs (AMD EPYC), summing to 8 s.", "HSE06+SOC single point with band energies, 4 runs (12 atoms, 16 k-points, light settings): from 86 s (bands at 9 k-points) to 1.9 min (bands at 12 k-points) on 32 vCPUs (AMD EPYC), summing to 6.9 min.", "r²SCAN+SOC single point with band energies, 10 runs (12 atoms, 168 k-points): from 58 s (bands at 88 k-points) to 11 min (bands at 89 k-points) on 16 vCPUs (Intel Xeon), summing to 39 min.", "BoltzTraP2, band interpolation and Boltzmann transport, 4 runs (12 atoms, 12 bands): from 24 s to 57 s (both of those: 1,518 irreducible k-points) on 4 vCPUs (AMD EPYC), summing to 3.1 min.", "BoltzTraP2, band interpolation and search for valleys (12 atoms, 12 bands, 642 irreducible k-points): 13 s on 4 vCPUs (AMD EPYC).", "Together these used 17 vCPU-hours."]}}